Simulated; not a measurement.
{"formula": "Ag3VSe3S", "space_group": "R3m", "property": "point defect", "of": {"defect": "Se on S's site"}, "method": {"name": "r²SCAN+rVV10 supercell at one k-point, searched from several starting structures in PBEsol, corrected for its size, and set against HSE06's band edges", "program": "VASP 6.6.1, with our DFT code for the band edges and the permittivity, and pydefect 0.10.1 for the correction"}, "notes": ["Charges from +2 to −2 were calculated, in a supercell of 48 atoms whose images lie 10.3 Å apart. There, at one mean-value k-point, away from Γ, VASP relaxed 15 defect structures with PBEsol, and then, with r²SCAN+rVV10, the best at each charge that the defect held. A relaxation stops, often at its first step in the second functional, once it is predicted to gain under 4 meV more in the first or 8 meV in the second, and that gain is counted. One that runs out of steps may have up to 50 meV left. The size correction (after Kumagai and Oba) uses a static permittivity of 6.5 to 6.9 by axis.", "An electron that might trap itself beside it wasn't sought. Only the nearest neighbours are listed, so longer bonds may be left out.", "The remaining notes are on the crystal's structure and ground state.", "r²SCAN+rVV10 puts Cu's and Ag's filled d levels too high, so such a compound's gap is typically 0.6 to 1.1 eV too narrow, and can close."], "caution": "Some of these results are doubtful; see the notes after them.", "structure": {"cell": {"a": 8.378, "c": 10.852}, "sites": [["Ag", "9b", 0.1674, 0.8326, 0], ["V", "3a", 0, 0, 0.1655], ["Se", "9b", 0.1562, 0.8438, 0.2374], ["S", "3a", 0, 0, 0.9614]], "relaxed_in": "r²SCAN+rVV10", "starting_structure": "a calculated one from the Open Quantum Materials Database"}, "values": {"stable_charges": null, "transition_levels": null, "formation_energy_with_fermi_level_at_valence_band_top_eV": null, "formation_energy_with_fermi_level_in_mid_gap_eV": null}, "ground_state": {"method": "r²SCAN+rVV10", "program": "our DFT code", "energy_above_hull_meV_per_atom": 92, "magnetic_order": "none"}, "notes_on_the_results": {"notes": ["The band edges are HSE06's, by our DFT code, 1.5 eV apart. Aligned by the mean electrostatic potential, HSE06's valence-band top lies 0.30 eV below r²SCAN+rVV10's, and its conduction-band bottom 0.49 eV above r²SCAN+rVV10's, whose gap is 0.75 eV with the supercell's settings. Unless it is said below, a deep level stays put while those edges move, so its depth changes by that edge's shift.", "The defect's levels aren't settled, since at a charge of −1 a run didn't finish or didn't settle.", "The study goes on without counting those runs of the defect, so none of the numbers below is settled. That leaves no calculated state at a charge of −1, though one there may be stable. It may lie far lower, so any formation energy below may be far too high, and any charge beyond those that were calculated is a guess. The states that are counted give no level in the gap.", "At a charge of 0, it has 1 V at 2.38 Å and 3 Ag at 2.56 Å, where S had 1 V at 2.21 Å and 3 Ag at 2.46 Å.", "Formation energy, not settled: −0.21 eV with the Fermi level in mid-gap (−0.21 eV at the valence-band top and −0.21 eV at the conduction-band bottom), under the conditions of growth that favour the defect most, with chemical potentials, counted from the elements at 0 K, of −0.05 eV for Se and −0.45 eV for S, in equilibrium with solid AgSe₂ (structure by analogy), solid Ag₂Se from the Materials Project, solid V₃S₄ from the Materials Project and solid V₅Se₈ from the Materials Project. Where the energy is below zero, the defect would form until it had moved the Fermi level. These energies put the crystal 92 meV per atom above its competing phases of other formulas, so it is taken as level with them, which narrows the chemical potentials' range or fixes them.", "At a charge of −1 at least one starting structure didn't settle, or rearranged the whole cell, and is left out."], "on_the_method": {"known_error": "This sort of defect wasn't checked systematically, but donors' levels deeper than 0.1 eV were 0.4 eV from measured ones on average, and anion vacancies' 0.6 eV; formation energies were 0.5 eV off for Schottky and Frenkel pairs, nearly all in halides, and a like calculation of neutral oxygen vacancies was 0.8 eV off."}}, "run_times": {"this_property": ["Our DFT code, r²SCAN single point, 2 runs (8 atoms): 10 s (54 k-points) and 15 s (196 k-points) on 4 vCPUs (AMD EPYC).", "Our DFT code, r²SCAN single point with band energies, 3 runs (8 atoms, 108 k-points): from 9 s (bands at 8 k-points) to 44 s (bands at 26 k-points) on 4 vCPUs, summing to 85 s.", "Our DFT code, HSE06 single point with band energies (8 atoms, 80 k-points, bands at 3 k-points): 2.4 min on 16 vCPUs (Intel Xeon).", "Our DFT code, r²SCAN single point with band energies (8 atoms, 108 k-points, bands at 4 k-points): 11 s on 4 vCPUs (Intel Xeon).", "Our DFT code, r²SCAN DFPT Γ-point phonons, permittivity and Born charges with their ground state (8 atoms, 108 k-points, further k-points of its own for the field's response): 53 s on 16 vCPUs (Intel Xeon).", "pydefect, finite-size charge corrections, 11 runs: 1 to 2 s each on 4 vCPUs (AMD EPYC), summing to 19 s.", "Its runs, timed or not, include those on the perfect crystal, and any on an element, but not those behind its hull of competing phases."]}}